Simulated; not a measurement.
{"formula": "TaSe2", "space_group": "P-3m1", "property": "electric field gradients and quadrupole couplings", "method": {"name": "r²SCAN+rVV10", "program": "dft", "known_error": "In our tests on 74 crystals, 83 quadrupole couplings of various elements lay typically 10% from the measured ones, and within 25% four times in five, though small ones can be far off."}, "notes": ["The gradients are for atoms at rest. Vzz is the tensor's principal value of largest size. A coupling is the size of eQVzz/h, for the isotope's tabulated quadrupole moment Q (Stone, IAEA, INDC(NDS)-0833, 2021).", "Spin–orbit coupling is left out, which can move the gradients at and beside Ta. In our tests it moved some heavy elements' by next to nothing, and Bi's in Bi₂Se₃ by over half."], "caution": "Some of these results are doubtful; see the notes after them.", "structure": {"cell": {"a": 3.485, "c": 6.306}, "sites": [["Ta", "1a", 0, 0, 0], ["Se", "2d", "1/3", "2/3", 0.2592]], "relaxed_in": "r²SCAN+rVV10", "starting_structure": "a calculated one from the Materials Project"}, "values": {"sites": {"Ta": {"Vzz_1e21_V_per_m2": -17.9, "asymmetry": 0.0, "Vzz_axis": "along c", "isotope": "181Ta", "quadrupole_coupling_size_MHz": 1372, "highest_NQR_line_MHz": 294}, "Se": {"Vzz_1e21_V_per_m2": -1.8, "asymmetry": 0.0}}}, "ground_state": {"method": "r²SCAN+rVV10", "program": "dft", "energy_above_hull_meV_per_atom": 28, "magnetic_order": "none"}, "notes_on_the_results": {"notes": ["By Löwdin's projections, Ta's d orbitals hold 3.88 electrons, and dxy + dx²−y² − (dxz + dyz)/2 − dz² is −0.12, with z along the axis of Vzz. These counts move charge from anions to cations, so they compare only between sites with like neighbours, and to about 0.03 electron. A positive imbalance makes Vzz more positive, but uneven p orbitals, which aren't counted, often outweigh it.", "At Se, a coarser mesh of k-points may change the gradient by up to a quarter, or by 0.04 × 10²¹ V/m² where it is small.", "The remaining notes are on the crystal's structure and ground state.", "The crystal lies 28 meV per atom above another structure of this formula, a measured one (COD 2310532) in space group P6_3/mmc."]}, "run_times": {"this_property": ["r²SCAN+rVV10 single point with electric field gradients, 2 runs (3 atoms): 7 s (6,877 k-points) and 14 s (18,432 k-points) on 16 vCPUs (AMD EPYC).", "r²SCAN+rVV10 single point (3 atoms, 3,600 k-points): 17 s on 4 vCPUs (AMD EPYC).", "Together these used 6.7 vCPU-minutes."]}}